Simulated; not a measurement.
{"formula": "K3Ni2Cl7", "space_group": "I4/mmm", "property": "orbital make-up of the electronic states", "method": {"name": "r²SCAN+U (U = 2.4 eV on Ni), with Löwdin's projections of the states", "program": "our DFT code", "known_error": "In our tests on eleven compounds of Cr to Ni, VASP's U, which acts on other orbitals than our DFT code's, gave the d states 1 to 9 points more of the valence edge, in one made the lowest empty state another band's, and moved the d states' centre up by up to 0.4 eV and the anion's p down by up to 0.6 in the five where those were compared, while another choice of orbitals often changes a share by 10 to 60% of itself."}, "notes": ["Our DFT code projects the states on free atoms' orbitals, made orthogonal by Löwdin's method, and our own script averages over energy, so counts and shares are approximate.", "A shell's centre is the mean energy of the middle 80% of its filled states, over all its element's atoms, and its marks are the means around their 10% and 90% points. Its count includes its share of the bonds, so a formally empty shell has one too.", "Energies are from the valence-band top, and states are counted down to −12 eV, or −17 for K 3p and Cl 3p. A shell may have gaps between its marks, so its centre is a mean and needn't be a level. Weight in a distant band can pull a mark far out, and the centre too.", "The U lowers the filled states of the shell that it acts on and raises the empty ones, so these figures depend on its size.", "The shares of the highest filled and the lowest empty state are means over any states that are degenerate with them. Those within 0.3 eV can differ, since a flatter band nearby can outweigh that state.", "The rest of the states lies in shells that aren't named, such as most elements' outer s, or in no orbital, as between the atoms. Most metals' empty p shells aren't projected on, so their neighbours' counts and shares take in part of that weight.", "The remaining notes are on the crystal's structure and ground state.", "In our tests on five chlorides and bromides, the gap in r²SCAN with a U was up to 1.5 eV too narrow.", "r²SCAN+U can choose the wrong magnetic order, or give one to a crystal that really has none."], "structure": {"cell": {"a": 4.831, "c": 24.98}, "sites": [["K", "2a", 0, 0, 0], ["K", "4e", 0, 0, 0.1812], ["Ni", "4e", 0, 0, 0.4017], ["Cl", "2b", 0, 0, 0.5], ["Cl", "4e", 0, 0, 0.3065], ["Cl", "8g", 0, 0.5, 0.0952]], "relaxed_in": "r²SCAN+U (U = 2.4 eV on Ni)", "starting_structure": "a calculated one from the Alexandria database"}, "values": {"filled_shells": {"K 3p": {"electrons_per_atom": 6.0, "centre_eV": -11.48, "lower_mark_eV": -11.5, "upper_mark_eV": -11.4}, "Ni 3d": {"electrons_per_atom": 8.3, "centre_eV": -3.03, "lower_mark_eV": -4.9, "upper_mark_eV": -1.1}, "Cl 3p": {"electrons_per_atom": 5.7, "centre_eV": -1.42, "lower_mark_eV": -3.6, "upper_mark_eV": -0.3}}, "shares_within_0.3_eV_of_the_valence_band_top_percent": {"Cl 3p": 96, "Ni 3d": 3, "the rest": 1}, "shares_within_0.3_eV_of_the_conduction_band_bottom_percent": {"Ni 3d": 81, "Cl 3p": 10, "the rest": 9}, "shares_of_the_highest_filled_state_percent": {"Cl 3p": 100}, "shares_of_the_lowest_empty_state_percent": {"Ni 3d": 81, "Cl 3p": 7, "the rest": 12}}, "ground_state": {"method": "r²SCAN+U", "program": "our DFT code", "energy_above_hull_meV_per_atom": 21, "magnetic_order": "antiferromagnetic"}, "notes_on_the_results": {"notes": ["The highest energy at which K 3p holds most of the states is −11.36 eV, and the next band begins 6.05 eV above that."]}, "run_times": {"this_property": ["Our DFT code, r²SCAN+U single point with density of states (24 atoms, 4×4×4 k-mesh, 648-point k-mesh for the density of states, spin-polarised): 3.0 min on 16 vCPUs (Intel Xeon)."]}}